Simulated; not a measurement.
{"formula": "Ti2Zn3", "space_group": "I4/mmm", "property": "relaxed structure and formation energy", "method": {"name": "r²SCAN", "program": "dft", "known_error": "On alloys and other crystals with few anions or none in our tests, it missed measured formation enthalpies by 0.05 eV per atom and volumes by 1.5% on average. Its competing phases and elements may have used any of our builds. Put on one zero, their energies agreed within 0.13 meV per atom in nine of ten, but about one magnetic run in fifty ended in another state."}, "notes": ["A learned potential took the relaxation's first steps, and DFT finished it. No distortion of lower symmetry was looked for, except any that an order of spins or orbitals brings, so the crystal may be unstable against one.", "The hull is built from a list of measured and predicted phases of these elements, in the same method. Most of those were relaxed by a learned potential and then loosely by DFT, which in a few left the potential's cell as it was.", "In our tests the cohesive energies of 22 transition metals missed by 0.4 eV per atom on average, and a compound carries its elements' errors in proportion.", "The states at the Fermi level are averaged over about 0.1 eV.", "A label such as Zn1 counts that element's sites, in the structure's order.", "The formation energy is relative to ω-Ti (lower in r²SCAN than its usual form) and hcp Zn.", "Our list of phases has no other structure of this formula, so none was compared.", "r²SCAN can give a metal moments that are too large, or that the real one lacks, and can choose the wrong order."], "structure": {"cell": {"a": 2.821, "c": 18.893}, "sites": [["Ti", "4e", 0, 0, 0.3977], ["Zn", "2a", 0, 0, 0], ["Zn", "4e", 0, 0, 0.2045]], "relaxed_in": "r²SCAN", "before_relaxation": {"source": "a calculated one from the Alexandria database", "space_group": "I4/mmm", "cell": {"a": 2.852, "c": 18.841}, "sites": [["Ti", "4e", 0, 0, 0.3983], ["Zn", "2a", 0, 0, 0], ["Zn", "4e", 0, 0, 0.2036]]}}, "values": {"formation_energy_eV_per_atom": -0.246, "energy_above_hull_meV_per_atom": 34, "cohesive_energy_eV_per_atom": 3.0, "band_gap_eV": 0.0, "states_at_fermi_level_per_eV_per_atom": 0.37, "unenhanced_sommerfeld_coefficient_mJ_per_K2_per_mol_of_atoms": 0.87, "density_g_per_cm3": 6.45, "volume_Å3_per_atom": 15.04, "magnetic_order": "antiferromagnetic", "kind_of_order_is_decided_in_this_method": true, "net_moment_μB_per_formula_unit": 0.0, "dimensions_of_bonding": 3, "is_polar": false, "nearest_neighbours_Å": {"Zn–Zn": 2.63, "Ti–Zn": 2.78}, "neighbours": {"Ti": "8 Zn at 2.78 Å and 4 Ti at 2.82 Å [cuboctahedron]", "Zn1": "8 Ti at 2.78 Å and 4 Zn at 2.82 Å [cuboctahedron]", "Zn2": "8 Zn (4 at 2.63 and 4 at 2.82 Å) and 4 Ti at 2.78 Å [cuboctahedron]"}, "lowest_mixture_of_other_formulas": [{"formula": "TiZn2", "space_group": "P6_3/mmc", "share_of_atoms": 0.6, "formation_energy_eV_per_atom": -0.29, "structure_is_from": "the Materials Project"}, {"formula": "TiZn", "space_group": "P4/mmm", "share_of_atoms": 0.4, "formation_energy_eV_per_atom": -0.263, "structure_is_by_analogy": true}], "energy_above_that_mixture_meV_per_atom": 34}, "notes_on_the_results": {"notes": ["The relaxed crystal is itself among the listed phases, one from Alexandria."]}, "run_times": {"relaxation_and_ground_state": ["The learned potential PET-MAD, first guess at the structure, which DFT may not use (5 atoms): 16 s on 4 vCPUs (AMD EPYC).", "r²SCAN single point, 11 runs: from 7 s (5 atoms, 675 k-points, light settings) to 22 s (5 atoms, 1,600 k-points, spin-polarised) on 4 vCPUs (AMD EPYC), summing to 2.4 min.", "r²SCAN single point, 7 runs (spin-polarised): from 5 s (10 atoms, 400 k-points, light settings) to 41 s (20 atoms, 400 k-points) on 16 vCPUs (AMD EPYC), summing to 1.7 min.", "r²SCAN relaxation (5 atoms, 484 k-points, spin-polarised, 5 steps): 18 s on 4 vCPUs (AMD EPYC).", "r²SCAN relaxation, 4 runs (spin-polarised): from 12 s (5 atoms, 1,323 k-points, 5 steps) to 60 s (20 atoms, 150 k-points, 6 steps) on 16 vCPUs (AMD EPYC), summing to 1.8 min.", "r²SCAN single point with band energies (10 atoms, 800 k-points, bands at 167 k-points, spin-polarised): 18 s on 16 vCPUs (AMD EPYC).", "Together these used 72 vCPU-minutes."]}}